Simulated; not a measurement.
{"formula": "RaSr2In6O12", "space_group": "P-6", "property": "relaxed structure and formation energy", "method": {"name": "r²SCAN", "program": "dft", "known_error": "On oxides and halides in our tests, it missed measured formation enthalpies by 0.07 eV per atom and volumes by 1% on average."}, "notes": ["A learned potential took the relaxation's first steps, and DFT finished it. No distortion of lower symmetry was looked for, except any that an order of spins or orbitals brings, so the crystal may be unstable against one.", "The values with spin–orbit coupling rest on a further run, with no atom moved. All the others leave it out.", "The hull is built from a list of measured and predicted phases of these elements, in the same method. Most of those were relaxed by a learned potential and then loosely by DFT, which in a few left the potential's cell as it was.", "A label such as Sr1 counts that element's sites, in the structure's order.", "The formation energy is relative to bcc Ra, fcc Sr (ferromagnetic in r²SCAN, unlike the real metal; the moments lower that metal by about 8 meV per Sr atom), tetragonal In and O₂ molecules.", "Our list of phases has no other structure of this formula, so none was compared.", "Nearly all the compounds of Ra from which the hull is built are copies of like elements' compounds, so a missing competing phase is likelier than usual.", "Radium has no stable isotope, so this crystal is radioactive.", "The gap in r²SCAN is typically 20 to 30% too narrow, by our tests."], "structure": {"cell": {"a": 10.038, "c": 3.32}, "sites": [["Ra", "1a", 0, 0, 0], ["Sr", "1c", "1/3", "2/3", 0], ["Sr", "1f", "2/3", "1/3", 0.5], ["In", "3j", 0.0022, 0.3524, 0], ["In", "3k", 0.3509, 0.3498, 0.5], ["O", "3j", 0.1171, 0.8007, 0], ["O", "3j", 0.5226, 0.3971, 0], ["O", "3k", 0.1214, 0.5203, 0.5], ["O", "3k", 0.2914, 0.1057, 0.5]], "relaxed_in": "r²SCAN", "before_relaxation": {"source": "a guess, made by putting other elements into another crystal's structure, with its cell estimated from like compounds, by learned potentials and a fit to DFT's volumes", "space_group": "P-6", "cell": {"a": 10.022, "c": 3.319}, "sites": [["Ra", "1a", 0, 0, 0], ["Sr", "1c", "1/3", "2/3", 0], ["Sr", "1f", "2/3", "1/3", 0.5], ["In", "3j", 0.0018, 0.3528, 0], ["In", "3k", 0.3512, 0.3501, 0.5], ["O", "3j", 0.1165, 0.8024, 0], ["O", "3j", 0.5218, 0.3965, 0], ["O", "3k", 0.1217, 0.5204, 0.5], ["O", "3k", 0.2931, 0.1067, 0.5]]}}, "values": {"formation_energy_eV_per_atom": -2.18, "energy_above_hull_meV_per_atom": 19, "cohesive_energy_eV_per_atom": 4.73, "band_gap_eV": 2.5, "gap_is_direct": false, "least_direct_gap_eV": 2.55, "density_g_per_cm3": 7.35, "volume_Å3_per_atom": 13.79, "magnetic_order": "none", "formation_energy_with_spin_orbit_eV_per_atom": -2.178, "band_gap_with_spin_orbit_eV": 2.5, "least_direct_gap_with_spin_orbit_eV": 2.52, "dimensions_of_bonding": 3, "is_polar": false, "nearest_neighbours_Å": {"In–O": 2.16, "Sr–O": 2.49, "Ra–O": 2.78}, "neighbours": {"Ra": "9 O (3 at 2.78 and 6 at 3.06 Å)", "Sr1": "9 O (6 at 2.51 and 3 at 3.07 Å)", "Sr2": "9 O (6 at 2.49 and 3 at 3.29 Å) and 3 In at 3.26 Å", "In1 and In2": "6 O at 2.16 to 2.27 Å [InO₆ octahedron, angles 79 to 103°]", "O1": "3 In (2 at 2.16 and 1 at 2.18 Å), 1 Ra at 2.78 Å and 1 Sr at 3.07 Å", "O2 and O3": "3 In at 2.19 to 2.27 Å and 2 Sr at 2.49 to 2.51 Å", "O4": "3 In (1 at 2.21 and 2 at 2.22 Å), 2 Ra at 3.06 Å and 1 Sr at 3.29 Å"}, "shortest_distances_of_other_pairs_Å": {"Sr–In": 3.24, "Ra–Ra": 3.32, "Sr–Sr": 3.32, "In–In": 3.32, "Ra–In": 3.53}, "lowest_mixture_of_other_formulas": [{"formula": "SrIn2O4", "space_group": "Pnma", "share_of_atoms": 0.667, "formation_energy_eV_per_atom": -2.242, "structure_is_from": "the Materials Project"}, {"formula": "RaIn2O4", "space_group": "P2_1/m", "share_of_atoms": 0.333, "formation_energy_eV_per_atom": -2.111, "structure_is_by_analogy": true}], "energy_above_that_mixture_meV_per_atom": 19}, "notes_on_the_results": {"notes": ["Through its 9 O, Ra shares faces with 2 Ra and 3 In, edges with 6 In, and corners with 9 Sr and 6 In. Through its 9 O, Sr1 shares faces with 2 Sr and 3 In, edges with 6 In, and corners with 3 Ra and 6 In. Through its 9 O, Sr2 shares faces with 2 Sr and 3 In, edges with 6 In, and corners with 6 Ra and 6 In. Through its 6 O, In1 shares faces with 1 Ra and 1 Sr, edges with 2 Sr and 4 In, and corners with 2 Ra, 2 Sr and 4 In (In–O–In 123 to 127°). Through its 6 O, In2 shares a face with 1 Sr, edges with 2 Ra, 2 Sr and 4 In, and corners with 2 Sr and 4 In (In–O–In 123 to 127°).", "The relaxed crystal is itself among the listed phases, one built by analogy with a form of BaSr₂In₆O₁₂.", "No moments survive from a start with parallel spins.", "The band gap is indirect, from a point near k = (0.5, 0, 0.26) to Γ. The least direct gap lies at Γ. Here k is in the reciprocal axes of the conventional cell."]}, "run_times": {"relaxation_and_ground_state": ["The learned potential PET-MAD, first guess at the structure, which DFT may not use (21 atoms): 16 s on 4 vCPUs (AMD EPYC).", "r²SCAN single point, 3 runs (21 atoms): from 26 s (24 k-points) to 2.4 min (63 k-points, spin-polarised) on 4 vCPUs (Intel Xeon), summing to 3.9 min.", "r²SCAN relaxation (21 atoms, 63 k-points, 7 steps): 78 s on 16 vCPUs (Intel Xeon).", "r²SCAN single point with band energies (21 atoms, 63 k-points, bands at 49 k-points): 27 s on 16 vCPUs (Intel Xeon).", "r²SCAN single point with band energies, 3 runs (21 atoms, 63 k-points): from 57 s (bands at 5 k-points) to 91 s (bands at 21 k-points) on 4 vCPUs (Intel Xeon), summing to 3.6 min.", "r²SCAN+SOC single point with band energies (21 atoms, 24 k-points, bands at 9 k-points): 1.7 min on 16 vCPUs (Intel Xeon).", "Together these used 86 vCPU-minutes."]}}